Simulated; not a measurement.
{"series": "A molecule breaks one of a surface atom's bonds (the etchant: HF; the surface: Si₀.₅Ge₀.₅(100)-(2×1), with one H on each dimer atom; the site: 1; the bond: to *Ge (a back bond); the atom's end groups: F₂; the atom's bonds to the solid: 2; the earlier steps: 1 × HF)", "what_changes": "the proton's relay", "about": "These values are gathered from the members' own records, and the series may have further members that aren't given here. A pair of members is compared in the methods that have both. The methods disagree on it if two put it in opposite orders, each by more than any stated margin, and it's otherwise too close to tell if one is within that margin. Signs are counted likewise. A percentage is null where the mean size is within the margin. Agreement between methods doesn't show that they're right.", "quantities": [{"quantity": "the barrier from the lowest earlier minimum on the surface to the saddle, in eV", "methods_and_checks": [{"for": ["H₂O"], "about": "Plane-wave PAW DFT on slabs in the DFT code, with no zero-point terms. A learned potential proposed the structures, r²SCAN+rVV10 converged them, and any other method is a single point on those. Where 17 saddles from the same search were set against experiments, mostly for small molecules on silicon and metals, r²SCAN+rVV10's energy from the gas was off by 0.38 eV on average (70% of their mean size), and too low in 16. Against seven measured activation energies of eliminations from silanes, halodisilanes and germanes in the gas, r²SCAN+rVV10 with zero-point terms was off by 0.18 eV on average (8%), and missed our mark on the changes between like reactions (0.28 eV off, or about 100% of their mean size). On those molecules ωB97M-V (7%) and CCSD(T) (5%) met our marks. The highest step of one atom's removal didn't predict the measured activation energies of eight whole etches of Si and SiO₂, and missed our mark. Three of those, all by halogens or their atoms, had a stage for which no path to a stable product was found, and the other five were off by 0.8 eV on average (about 80%). RPBE has no dispersion term, so can put a state that dispersion binds, as it does a large adsorbed molecule, far too high. The methods' agreement is therefore also counted without it."}, {"for": ["none"], "about": "Plane-wave PAW DFT on slabs in the DFT code, with no zero-point terms. A learned potential proposed the structures, r²SCAN+rVV10 converged them, and any other method is a single point on those. Where 17 saddles from the same search were set against experiments, mostly for small molecules on silicon and metals, r²SCAN+rVV10's energy from the gas was off by 0.38 eV on average (70% of their mean size), and too low in 16. Against seven measured activation energies of eliminations from silanes, halodisilanes and germanes in the gas, r²SCAN+rVV10 with zero-point terms was off by 0.18 eV on average (8%), and missed our mark on the changes between like reactions (0.28 eV off, or about 100% of their mean size). On those molecules ωB97M-V (7%) and CCSD(T) (5%) met our marks. The highest step of one atom's removal didn't predict the measured activation energies of eight whole etches of Si and SiO₂, and missed our mark. Three of those, all by halogens or their atoms, had a stage for which no path to a stable product was found, and the other five were off by 0.8 eV on average (about 80%). RPBE has no dispersion term, so can put a state that dispersion binds, as it does a large adsorbed molecule, far too high. The methods' agreement is therefore also counted without it. A value “on a cluster” is a hybrid's on the slab, corrected to the named method on a cluster that is cut from it, and so isn't independent of that hybrid's."}], "members": [{"member": "H₂O", "note": "Its own record lists a doubt.", "r²SCAN+rVV10": 1.71, "HSE06-D3(BJ)": 1.85, "rev-vdW-DF2": 1.65, "RPBE": 1.64, "ωB97M-V": 1.95}, {"member": "none", "note": "Its own record lists a doubt.", "r²SCAN+rVV10": 1.84, "CCSD(T) on a cluster": 2.26, "HSE06-D3(BJ)": 2.02, "rev-vdW-DF2": 1.78, "RPBE": 1.8, "ωB97M-V": 2.13}], "agreement": {"margin": 0.03, "all methods but RPBE and CCSD(T) on a cluster": {"on_each_member's_sign": {"agree": 2, "disagree": 0}, "on_each_pair's_order": {"agree": 1, "disagree": 0}}, "all methods": {"on_each_member's_sign": {"agree": 2, "disagree": 0}, "on_each_pair's_order": {"agree": 1, "disagree": 0}}, "HSE06-D3(BJ) against r²SCAN+rVV10": {"on_each_member's_sign": {"agree": 2, "disagree": 0}, "on_each_pair's_order": {"agree": 1, "disagree": 0}, "mean_difference": 0.16, "mean_absolute_difference_as_percent_of_the_mean_size": 9.0, "mean_absolute_difference_in_changes_between_members_as_percent_of_their_mean_size": 30.8}, "rev-vdW-DF2 against r²SCAN+rVV10": {"on_each_member's_sign": {"agree": 2, "disagree": 0}, "on_each_pair's_order": {"agree": 1, "disagree": 0}, "mean_difference": -0.06, "mean_absolute_difference_as_percent_of_the_mean_size": 3.4, "mean_absolute_difference_in_changes_between_members_as_percent_of_their_mean_size": 0.0}, "ωB97M-V against r²SCAN+rVV10": {"on_each_member's_sign": {"agree": 2, "disagree": 0}, "on_each_pair's_order": {"agree": 1, "disagree": 0}, "mean_difference": 0.265, "mean_absolute_difference_as_percent_of_the_mean_size": 14.9, "mean_absolute_difference_in_changes_between_members_as_percent_of_their_mean_size": 38.5}, "RPBE against r²SCAN+rVV10": {"on_each_member's_sign": {"agree": 2, "disagree": 0}, "on_each_pair's_order": {"agree": 1, "disagree": 0}, "mean_difference": -0.055, "mean_absolute_difference_as_percent_of_the_mean_size": 3.1, "mean_absolute_difference_in_changes_between_members_as_percent_of_their_mean_size": 23.1}}}, {"quantity": "the largest rise on the whole way from the reactants to the products, any desorption included, in eV", "methods_and_checks": [{"for": ["H₂O"], "about": "Plane-wave PAW DFT on slabs in the DFT code, with no zero-point terms. A learned potential proposed the structures, r²SCAN+rVV10 converged them, and any other method is a single point on those. Where 17 saddles from the same search were set against experiments, mostly for small molecules on silicon and metals, r²SCAN+rVV10's energy from the gas was off by 0.38 eV on average (70% of their mean size), and too low in 16. Against seven measured activation energies of eliminations from silanes, halodisilanes and germanes in the gas, r²SCAN+rVV10 with zero-point terms was off by 0.18 eV on average (8%), and missed our mark on the changes between like reactions (0.28 eV off, or about 100% of their mean size). On those molecules ωB97M-V (7%) and CCSD(T) (5%) met our marks. The highest step of one atom's removal didn't predict the measured activation energies of eight whole etches of Si and SiO₂, and missed our mark. Three of those, all by halogens or their atoms, had a stage for which no path to a stable product was found, and the other five were off by 0.8 eV on average (about 80%). RPBE has no dispersion term, so can put a state that dispersion binds, as it does a large adsorbed molecule, far too high. The methods' agreement is therefore also counted without it."}, {"for": ["none"], "about": "Plane-wave PAW DFT on slabs in the DFT code, with no zero-point terms. A learned potential proposed the structures, r²SCAN+rVV10 converged them, and any other method is a single point on those. Where 17 saddles from the same search were set against experiments, mostly for small molecules on silicon and metals, r²SCAN+rVV10's energy from the gas was off by 0.38 eV on average (70% of their mean size), and too low in 16. Against seven measured activation energies of eliminations from silanes, halodisilanes and germanes in the gas, r²SCAN+rVV10 with zero-point terms was off by 0.18 eV on average (8%), and missed our mark on the changes between like reactions (0.28 eV off, or about 100% of their mean size). On those molecules ωB97M-V (7%) and CCSD(T) (5%) met our marks. The highest step of one atom's removal didn't predict the measured activation energies of eight whole etches of Si and SiO₂, and missed our mark. Three of those, all by halogens or their atoms, had a stage for which no path to a stable product was found, and the other five were off by 0.8 eV on average (about 80%). RPBE has no dispersion term, so can put a state that dispersion binds, as it does a large adsorbed molecule, far too high. The methods' agreement is therefore also counted without it. A value “on a cluster” is a hybrid's on the slab, corrected to the named method on a cluster that is cut from it, and so isn't independent of that hybrid's."}], "members": [{"member": "H₂O", "note": "Its own record lists a doubt.", "r²SCAN+rVV10": 1.71, "HSE06-D3(BJ)": 1.85, "rev-vdW-DF2": 1.65, "RPBE": 1.64, "ωB97M-V": 1.95}, {"member": "none", "note": "Its own record lists a doubt.", "r²SCAN+rVV10": 1.84, "CCSD(T) on a cluster": 2.26, "HSE06-D3(BJ)": 2.02, "rev-vdW-DF2": 1.78, "RPBE": 1.8, "ωB97M-V": 2.13}], "agreement": {"margin": 0.03, "all methods but RPBE and CCSD(T) on a cluster": {"on_each_member's_sign": {"agree": 2, "disagree": 0}, "on_each_pair's_order": {"agree": 1, "disagree": 0}}, "all methods": {"on_each_member's_sign": {"agree": 2, "disagree": 0}, "on_each_pair's_order": {"agree": 1, "disagree": 0}}, "HSE06-D3(BJ) against r²SCAN+rVV10": {"on_each_member's_sign": {"agree": 2, "disagree": 0}, "on_each_pair's_order": {"agree": 1, "disagree": 0}, "mean_difference": 0.16, "mean_absolute_difference_as_percent_of_the_mean_size": 9.0, "mean_absolute_difference_in_changes_between_members_as_percent_of_their_mean_size": 30.8}, "rev-vdW-DF2 against r²SCAN+rVV10": {"on_each_member's_sign": {"agree": 2, "disagree": 0}, "on_each_pair's_order": {"agree": 1, "disagree": 0}, "mean_difference": -0.06, "mean_absolute_difference_as_percent_of_the_mean_size": 3.4, "mean_absolute_difference_in_changes_between_members_as_percent_of_their_mean_size": 0.0}, "ωB97M-V against r²SCAN+rVV10": {"on_each_member's_sign": {"agree": 2, "disagree": 0}, "on_each_pair's_order": {"agree": 1, "disagree": 0}, "mean_difference": 0.265, "mean_absolute_difference_as_percent_of_the_mean_size": 14.9, "mean_absolute_difference_in_changes_between_members_as_percent_of_their_mean_size": 38.5}, "RPBE against r²SCAN+rVV10": {"on_each_member's_sign": {"agree": 2, "disagree": 0}, "on_each_pair's_order": {"agree": 1, "disagree": 0}, "mean_difference": -0.055, "mean_absolute_difference_as_percent_of_the_mean_size": 3.1, "mean_absolute_difference_in_changes_between_members_as_percent_of_their_mean_size": 23.1}}}, {"quantity": "the saddle's energy from the gas, in eV", "methods_and_checks": [{"for": ["H₂O"], "about": "Plane-wave PAW DFT on slabs in the DFT code, with no zero-point terms. A learned potential proposed the structures, r²SCAN+rVV10 converged them, and any other method is a single point on those. Where 17 saddles from the same search were set against experiments, mostly for small molecules on silicon and metals, r²SCAN+rVV10's energy from the gas was off by 0.38 eV on average (70% of their mean size), and too low in 16. Against seven measured activation energies of eliminations from silanes, halodisilanes and germanes in the gas, r²SCAN+rVV10 with zero-point terms was off by 0.18 eV on average (8%), and missed our mark on the changes between like reactions (0.28 eV off, or about 100% of their mean size). On those molecules ωB97M-V (7%) and CCSD(T) (5%) met our marks. The highest step of one atom's removal didn't predict the measured activation energies of eight whole etches of Si and SiO₂, and missed our mark. Three of those, all by halogens or their atoms, had a stage for which no path to a stable product was found, and the other five were off by 0.8 eV on average (about 80%). RPBE has no dispersion term, so can put a state that dispersion binds, as it does a large adsorbed molecule, far too high. The methods' agreement is therefore also counted without it."}, {"for": ["none"], "about": "Plane-wave PAW DFT on slabs in the DFT code, with no zero-point terms. A learned potential proposed the structures, r²SCAN+rVV10 converged them, and any other method is a single point on those. Where 17 saddles from the same search were set against experiments, mostly for small molecules on silicon and metals, r²SCAN+rVV10's energy from the gas was off by 0.38 eV on average (70% of their mean size), and too low in 16. Against seven measured activation energies of eliminations from silanes, halodisilanes and germanes in the gas, r²SCAN+rVV10 with zero-point terms was off by 0.18 eV on average (8%), and missed our mark on the changes between like reactions (0.28 eV off, or about 100% of their mean size). On those molecules ωB97M-V (7%) and CCSD(T) (5%) met our marks. The highest step of one atom's removal didn't predict the measured activation energies of eight whole etches of Si and SiO₂, and missed our mark. Three of those, all by halogens or their atoms, had a stage for which no path to a stable product was found, and the other five were off by 0.8 eV on average (about 80%). RPBE has no dispersion term, so can put a state that dispersion binds, as it does a large adsorbed molecule, far too high. The methods' agreement is therefore also counted without it. A value “on a cluster” is a hybrid's on the slab, corrected to the named method on a cluster that is cut from it, and so isn't independent of that hybrid's."}], "members": [{"member": "H₂O", "note": "Its own record lists a doubt.", "r²SCAN+rVV10": 0.64, "HSE06-D3(BJ)": 0.96, "rev-vdW-DF2": 0.72, "RPBE": 1.48, "ωB97M-V": 0.97}, {"member": "none", "note": "Its own record lists a doubt.", "r²SCAN+rVV10": 1.36, "CCSD(T) on a cluster": 1.84, "HSE06-D3(BJ)": 1.63, "rev-vdW-DF2": 1.36, "RPBE": 1.66, "ωB97M-V": 1.69}], "agreement": {"margin": 0.03, "all methods but RPBE and CCSD(T) on a cluster": {"on_each_member's_sign": {"agree": 2, "disagree": 0}, "on_each_pair's_order": {"agree": 1, "disagree": 0}}, "all methods": {"on_each_member's_sign": {"agree": 2, "disagree": 0}, "on_each_pair's_order": {"agree": 1, "disagree": 0}}, "HSE06-D3(BJ) against r²SCAN+rVV10": {"on_each_member's_sign": {"agree": 2, "disagree": 0}, "on_each_pair's_order": {"agree": 1, "disagree": 0}, "mean_difference": 0.295, "mean_absolute_difference_as_percent_of_the_mean_size": 29.5, "mean_absolute_difference_in_changes_between_members_as_percent_of_their_mean_size": 6.9}, "rev-vdW-DF2 against r²SCAN+rVV10": {"on_each_member's_sign": {"agree": 2, "disagree": 0}, "on_each_pair's_order": {"agree": 1, "disagree": 0}, "mean_difference": 0.04, "mean_absolute_difference_as_percent_of_the_mean_size": 4.0, "mean_absolute_difference_in_changes_between_members_as_percent_of_their_mean_size": 11.1}, "ωB97M-V against r²SCAN+rVV10": {"on_each_member's_sign": {"agree": 2, "disagree": 0}, "on_each_pair's_order": {"agree": 1, "disagree": 0}, "mean_difference": 0.33, "mean_absolute_difference_as_percent_of_the_mean_size": 33.0, "mean_absolute_difference_in_changes_between_members_as_percent_of_their_mean_size": 0.0}, "RPBE against r²SCAN+rVV10": {"on_each_member's_sign": {"agree": 2, "disagree": 0}, "on_each_pair's_order": {"agree": 1, "disagree": 0}, "mean_difference": 0.57, "mean_absolute_difference_as_percent_of_the_mean_size": 57.0, "mean_absolute_difference_in_changes_between_members_as_percent_of_their_mean_size": 75.0}}}, {"quantity": "the adsorption energy, in eV", "methods_and_checks": [{"for": ["H₂O"], "about": "Plane-wave PAW DFT on slabs in the DFT code, with no zero-point terms. A learned potential proposed the structures, r²SCAN+rVV10 converged them, and any other method is a single point on those. Where 17 saddles from the same search were set against experiments, mostly for small molecules on silicon and metals, r²SCAN+rVV10's energy from the gas was off by 0.38 eV on average (70% of their mean size), and too low in 16. Against seven measured activation energies of eliminations from silanes, halodisilanes and germanes in the gas, r²SCAN+rVV10 with zero-point terms was off by 0.18 eV on average (8%), and missed our mark on the changes between like reactions (0.28 eV off, or about 100% of their mean size). On those molecules ωB97M-V (7%) and CCSD(T) (5%) met our marks. The highest step of one atom's removal didn't predict the measured activation energies of eight whole etches of Si and SiO₂, and missed our mark. Three of those, all by halogens or their atoms, had a stage for which no path to a stable product was found, and the other five were off by 0.8 eV on average (about 80%). RPBE has no dispersion term, so can put a state that dispersion binds, as it does a large adsorbed molecule, far too high. The methods' agreement is therefore also counted without it."}, {"for": ["none"], "about": "Plane-wave PAW DFT on slabs in the DFT code, with no zero-point terms. A learned potential proposed the structures, r²SCAN+rVV10 converged them, and any other method is a single point on those. Where 17 saddles from the same search were set against experiments, mostly for small molecules on silicon and metals, r²SCAN+rVV10's energy from the gas was off by 0.38 eV on average (70% of their mean size), and too low in 16. Against seven measured activation energies of eliminations from silanes, halodisilanes and germanes in the gas, r²SCAN+rVV10 with zero-point terms was off by 0.18 eV on average (8%), and missed our mark on the changes between like reactions (0.28 eV off, or about 100% of their mean size). On those molecules ωB97M-V (7%) and CCSD(T) (5%) met our marks. The highest step of one atom's removal didn't predict the measured activation energies of eight whole etches of Si and SiO₂, and missed our mark. Three of those, all by halogens or their atoms, had a stage for which no path to a stable product was found, and the other five were off by 0.8 eV on average (about 80%). RPBE has no dispersion term, so can put a state that dispersion binds, as it does a large adsorbed molecule, far too high. The methods' agreement is therefore also counted without it. A value “on a cluster” is a hybrid's on the slab, corrected to the named method on a cluster that is cut from it, and so isn't independent of that hybrid's."}], "members": [{"member": "H₂O", "note": "Its own record lists a doubt.", "r²SCAN+rVV10": -1.06, "HSE06-D3(BJ)": -0.89, "rev-vdW-DF2": -0.92, "RPBE": -0.16, "ωB97M-V": -0.98}, {"member": "none", "note": "Its own record lists a doubt.", "r²SCAN+rVV10": -0.47, "CCSD(T) on a cluster": -0.42, "HSE06-D3(BJ)": -0.4, "rev-vdW-DF2": -0.42, "RPBE": -0.14, "ωB97M-V": -0.44}], "agreement": {"margin": 0.03, "all methods but RPBE and CCSD(T) on a cluster": {"on_each_member's_sign": {"agree": 2, "disagree": 0}, "on_each_pair's_order": {"agree": 1, "disagree": 0}}, "all methods": {"on_each_member's_sign": {"agree": 2, "disagree": 0}, "on_each_pair's_order": {"agree": 0, "disagree": 0, "too_close_to_tell": 1}}, "HSE06-D3(BJ) against r²SCAN+rVV10": {"on_each_member's_sign": {"agree": 2, "disagree": 0}, "on_each_pair's_order": {"agree": 1, "disagree": 0}, "mean_difference": 0.12, "mean_absolute_difference_as_percent_of_the_mean_size": 15.7, "mean_absolute_difference_in_changes_between_members_as_percent_of_their_mean_size": 16.9}, "rev-vdW-DF2 against r²SCAN+rVV10": {"on_each_member's_sign": {"agree": 2, "disagree": 0}, "on_each_pair's_order": {"agree": 1, "disagree": 0}, "mean_difference": 0.095, "mean_absolute_difference_as_percent_of_the_mean_size": 12.4, "mean_absolute_difference_in_changes_between_members_as_percent_of_their_mean_size": 15.3}, "ωB97M-V against r²SCAN+rVV10": {"on_each_member's_sign": {"agree": 2, "disagree": 0}, "on_each_pair's_order": {"agree": 1, "disagree": 0}, "mean_difference": 0.055, "mean_absolute_difference_as_percent_of_the_mean_size": 7.2, "mean_absolute_difference_in_changes_between_members_as_percent_of_their_mean_size": 8.5}, "RPBE against r²SCAN+rVV10": {"on_each_member's_sign": {"agree": 2, "disagree": 0}, "on_each_pair's_order": {"agree": 0, "disagree": 0, "too_close_to_tell": 1}, "mean_difference": 0.615, "mean_absolute_difference_as_percent_of_the_mean_size": 80.4, "mean_absolute_difference_in_changes_between_members_as_percent_of_their_mean_size": 96.6}}}, {"quantity": "the reaction energy, in eV", "methods_and_checks": [{"for": ["H₂O"], "about": "Plane-wave PAW DFT on slabs in the DFT code, with no zero-point terms. A learned potential proposed the structures, r²SCAN+rVV10 converged them, and any other method is a single point on those. Where 17 saddles from the same search were set against experiments, mostly for small molecules on silicon and metals, r²SCAN+rVV10's energy from the gas was off by 0.38 eV on average (70% of their mean size), and too low in 16. Against seven measured activation energies of eliminations from silanes, halodisilanes and germanes in the gas, r²SCAN+rVV10 with zero-point terms was off by 0.18 eV on average (8%), and missed our mark on the changes between like reactions (0.28 eV off, or about 100% of their mean size). On those molecules ωB97M-V (7%) and CCSD(T) (5%) met our marks. The highest step of one atom's removal didn't predict the measured activation energies of eight whole etches of Si and SiO₂, and missed our mark. Three of those, all by halogens or their atoms, had a stage for which no path to a stable product was found, and the other five were off by 0.8 eV on average (about 80%). RPBE has no dispersion term, so can put a state that dispersion binds, as it does a large adsorbed molecule, far too high. The methods' agreement is therefore also counted without it. A relay comes back unchanged, so it can't change this energy. Any differences here only show which forms of the surface and the product each case's search found."}, {"for": ["none"], "about": "Plane-wave PAW DFT on slabs in the DFT code, with no zero-point terms. A learned potential proposed the structures, r²SCAN+rVV10 converged them, and any other method is a single point on those. Where 17 saddles from the same search were set against experiments, mostly for small molecules on silicon and metals, r²SCAN+rVV10's energy from the gas was off by 0.38 eV on average (70% of their mean size), and too low in 16. Against seven measured activation energies of eliminations from silanes, halodisilanes and germanes in the gas, r²SCAN+rVV10 with zero-point terms was off by 0.18 eV on average (8%), and missed our mark on the changes between like reactions (0.28 eV off, or about 100% of their mean size). On those molecules ωB97M-V (7%) and CCSD(T) (5%) met our marks. The highest step of one atom's removal didn't predict the measured activation energies of eight whole etches of Si and SiO₂, and missed our mark. Three of those, all by halogens or their atoms, had a stage for which no path to a stable product was found, and the other five were off by 0.8 eV on average (about 80%). RPBE has no dispersion term, so can put a state that dispersion binds, as it does a large adsorbed molecule, far too high. The methods' agreement is therefore also counted without it. A value “on a cluster” is a hybrid's on the slab, corrected to the named method on a cluster that is cut from it, and so isn't independent of that hybrid's. A relay comes back unchanged, so it can't change this energy. Any differences here only show which forms of the surface and the product each case's search found."}], "members": [{"member": "H₂O", "note": "Its own record lists a doubt.", "r²SCAN+rVV10": -0.13, "HSE06-D3(BJ)": 0.09, "rev-vdW-DF2": 0.02, "RPBE": 0.33, "ωB97M-V": -0.11}, {"member": "none", "note": "Its own record lists a doubt.", "r²SCAN+rVV10": -0.16, "CCSD(T) on a cluster": -0.04, "HSE06-D3(BJ)": 0.05, "rev-vdW-DF2": -0.03, "RPBE": 0.24, "ωB97M-V": -0.13}], "agreement": {"margin": 0.03, "all methods but RPBE and CCSD(T) on a cluster": {"on_each_member's_sign": {"agree": 0, "disagree": 2}, "on_each_pair's_order": {"agree": 0, "disagree": 0, "too_close_to_tell": 1}}, "all methods": {"on_each_member's_sign": {"agree": 0, "disagree": 2}, "on_each_pair's_order": {"agree": 0, "disagree": 0, "too_close_to_tell": 1}}, "HSE06-D3(BJ) against r²SCAN+rVV10": {"on_each_member's_sign": {"agree": 0, "disagree": 2}, "on_each_pair's_order": {"agree": 0, "disagree": 0, "too_close_to_tell": 1}, "mean_difference": 0.215, "mean_absolute_difference_as_percent_of_the_mean_size": 148.3, "mean_absolute_difference_in_changes_between_members_as_percent_of_their_mean_size": null}, "rev-vdW-DF2 against r²SCAN+rVV10": {"on_each_member's_sign": {"agree": 0, "disagree": 0, "too_close_to_tell": 2}, "on_each_pair's_order": {"agree": 0, "disagree": 0, "too_close_to_tell": 1}, "mean_difference": 0.14, "mean_absolute_difference_as_percent_of_the_mean_size": 96.6, "mean_absolute_difference_in_changes_between_members_as_percent_of_their_mean_size": null}, "ωB97M-V against r²SCAN+rVV10": {"on_each_member's_sign": {"agree": 2, "disagree": 0}, "on_each_pair's_order": {"agree": 0, "disagree": 0, "too_close_to_tell": 1}, "mean_difference": 0.025, "mean_absolute_difference_as_percent_of_the_mean_size": 17.2, "mean_absolute_difference_in_changes_between_members_as_percent_of_their_mean_size": null}, "RPBE against r²SCAN+rVV10": {"on_each_member's_sign": {"agree": 0, "disagree": 2}, "on_each_pair's_order": {"agree": 0, "disagree": 0, "too_close_to_tell": 1}, "mean_difference": 0.43, "mean_absolute_difference_as_percent_of_the_mean_size": 296.6, "mean_absolute_difference_in_changes_between_members_as_percent_of_their_mean_size": null}}}]}